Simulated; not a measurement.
{"formula": "Rb2AuI5", "space_group": "I4mm", "property": "relaxed structure and formation energy", "method": {"name": "r²SCAN+rVV10", "program": "our DFT code"}, "notes": ["The values with spin–orbit coupling rest on a further run, with no atom moved. All the others leave it out. In our tests on six compounds, our DFT code and VASP differed by 0.01 eV per atom on average in the coupling's effect on the formation energy.", "The hull is built from a list of measured and predicted phases of these elements, in the same method. Most of those were relaxed by a learned potential and then loosely by DFT, which in a few left the potential's cell as it was.", "In our tests the cohesive energies of 22 transition metals missed by 0.4 eV per atom on average, and a compound carries its elements' errors in proportion.", "A label such as I1 counts that element's sites, in the structure's order.", "The formation energy is relative to bcc Rb, fcc Au and solid I₂.", "Our list of phases has no other structure of this formula, so none was compared.", "With spin–orbit coupling a gap in r²SCAN+rVV10 is usually too narrow, so it needn't be nearer the real one than the gap without."], "caution": "Some of these results are doubtful; see the notes after them.", "values": {"formation_energy_eV_per_atom": -0.887, "energy_above_hull_meV_per_atom": 25, "cohesive_energy_eV_per_atom": 2.48, "band_gap_eV": 0.56, "gap_is_direct": false, "least_direct_gap_eV": 0.67, "density_g_per_cm3": 4.97, "volume_Å3_per_atom": 41.9, "magnetic_order": "none", "formation_energy_with_spin_orbit_eV_per_atom": -0.876, "band_gap_with_spin_orbit_eV": 0.44, "least_direct_gap_with_spin_orbit_eV": 0.53, "dimensions_of_bonding": 3, "is_polar": true, "nearest_neighbours_Å": {"Au–I": 2.69, "Rb–I": 3.8}, "neighbours": {"Rb": "10 I (4 at 3.80, 4 at 3.82 and 2 at 4.50 Å) [2 more I at 5.35 Å]", "Au": "5 I (4 at 2.69 and 1 at 3.46 Å) [AuI₄ square]", "I1": "1 Au at 3.46 Å, 4 I at 3.51 Å and 4 Rb at 4.50 Å", "I2": "1 Au at 2.69 Å, 1 I at 3.51 Å and 4 Rb (2 at 3.80 and 2 at 3.82 Å)"}, "lowest_mixture_of_other_formulas": [{"formula": "RbAuI3", "space_group": "P2_1/c", "share_of_atoms": 0.625, "formation_energy_eV_per_atom": -0.756, "structure_is_by_analogy": true}, {"formula": "RbI3", "space_group": "Pnma", "share_of_atoms": 0.25, "formation_energy_eV_per_atom": -0.905, "structure_is_from": "the Materials Project"}, {"formula": "RbI", "space_group": "Fm-3m", "share_of_atoms": 0.125, "formation_energy_eV_per_atom": -1.71, "structure_is_from": "the Materials Project"}], "energy_above_that_mixture_meV_per_atom": 25}, "structure": {"cell": {"a": 8.594, "c": 9.075}, "sites": [["Rb", "4b", 0, 0.5, 0], ["Au", "2a", 0, 0, 0.233], ["I", "2a", 0, 0, 0.8519], ["I", "8c", 0.2208, 0.2208, 0.2523]], "relaxed_in": "r²SCAN+rVV10", "before_relaxation": {"source": "a calculated one from the Alexandria database", "space_group": "I4mm", "cell": {"a": 8.749, "c": 9.611}, "sites": [["Rb", "4b", 0, 0.5, 0], ["Au", "2a", 0, 0, 0.2432], ["I", "2a", 0, 0, 0.8062], ["I", "8c", 0.2198, 0.2198, 0.2519]]}}, "notes_on_the_results": {"notes": ["DFT reaches this structure both by itself and after a learned potential has taken the relaxation's first steps. No distortion of lower symmetry was looked for, except any that an order of spins or orbitals brings, so the crystal may be unstable against one.", "With a gap as narrow as this crystal's, r²SCAN+rVV10 can put the wrong valley lowest, as it does in Ge.", "The crystal's relaxation moved far from the starting structure.", "The RbAuI₃ in the mixture lies 3 meV per atom below a measured form, which is in space group C2/m (COD 2206809).", "No moments survive from a start with parallel spins.", "The band gap is indirect, from the zone-boundary point k = (0.5, 0.5, 0) to the zone-boundary point k = (0, 0, 1). The least direct gap lies at the zone-boundary point k = (0.5, 0.5, 0). Here k is in the reciprocal axes of the conventional cell.", "Spin–orbit coupling changes the gap by at most a third, and on average narrows the direct gaps by under a third of the least one, so the bands are taken not to be inverted by it.", "In our tests on compounds of Rh, Ir, Pd, Pt or Au with oxygen or a halogen, so narrow a gap in r²SCAN+rVV10 was typically 45 to 65% narrower than HSE06's, which may itself be too wide."], "on_the_method": {"known_error": "On compounds with a large volume per atom in our tests, it missed measured formation enthalpies by 0.06 eV per atom and volumes by 1.7% on average. Its competing phases and elements may have used any of our builds. Put on one zero, their energies agreed within 0.13 meV per atom in nine of ten, but about one magnetic run in fifty ended in another state."}}, "run_times": {"relaxation_and_ground_state": ["The learned potential PET-MAD, first guess at the structure, which DFT may not use (8 atoms): 9 s on 4 vCPUs (Intel Xeon).", "Our DFT code, r²SCAN+rVV10 single point, 5 runs (8 atoms): from 12 s (32 k-points) to 31 s (128 k-points) on 4 vCPUs (Intel Xeon), summing to 1.8 min.", "Our DFT code, r²SCAN+rVV10 relaxation, 2 runs (8 atoms): 27 s (3×3×3 k-mesh, 8 steps) and 50 s (75 k-points, 9 steps) on 4 vCPUs (Intel Xeon).", "Our DFT code, r²SCAN+rVV10 relaxation (8 atoms, 5×5×5 k-mesh, 2 steps): 9 s on 16 vCPUs (Intel Xeon).", "Our DFT code, r²SCAN+rVV10 single point with band energies (8 atoms, 4×4×4 k-mesh, bands at 61 k-points): 14 s on 16 vCPUs (Intel Xeon).", "Our DFT code, r²SCAN+rVV10 single point with band energies (8 atoms, 4×4×4 k-mesh, bands at 24 k-points): 25 s on 4 vCPUs (Intel Xeon).", "Our DFT code, r²SCAN+rVV10+SOC single point with band energies, 2 runs (8 atoms, 32 k-points): 11 s (with a search for the band edges over many further k-points) and 18 s (bands at 10 k-points) on 16 vCPUs.", "Together these used 28 vCPU-minutes."]}}